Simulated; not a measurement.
{"formula": "ZrCo", "space_group": "Pm-3m", "property": "relaxed structure and formation energy", "method": {"name": "r²SCAN", "program": "dft", "known_error": "On magnetic metals in our tests, it missed measured formation enthalpies by 0.08 eV per atom and volumes by 2% on average."}, "notes": ["A learned potential took the relaxation's first steps, and DFT finished it. No distortion of lower symmetry was looked for, except any that an order of spins or orbitals brings, so the crystal may be unstable against one.", "The hull is built from a list of measured and predicted phases of these elements, in the same method. Most of those were relaxed by a learned potential and then loosely by DFT, which in a few left the potential's cell as it was.", "In our tests the cohesive energies of 22 transition metals missed by 0.4 eV per atom on average, and a compound carries its elements' errors in proportion.", "The states at the Fermi level are averaged over about 0.1 eV.", "The formation energy is relative to ω-Zr (lower in r²SCAN than its usual form) and ferromagnetic fcc Co (lower in r²SCAN than its usual form).", "r²SCAN puts the magnetic metals Cr, Fe and Co too low in energy beside many of their compounds, so one that has been made can seem unstable, most of all where that element is among its competing phases. In our tests, the formation energies of CoSb, Co₂P, Zr₂Co, HfCo₂, FeGe, FeSi and Cr₃Si lay about 0.1 to 0.2 eV per atom above measured ones, but those of Pt's alloys with Cr or Fe (CrPt₃, FePt, FePt₃ and Fe₃Pt) lay about as far below.", "r²SCAN can give a metal moments that are too large, or that the real one lacks, and can choose the wrong order."], "structure": {"cell": {"a": 3.209}, "sites": [["Zr", "1a", 0, 0, 0], ["Co", "1b", 0.5, 0.5, 0.5]], "relaxed_in": "r²SCAN", "before_relaxation": {"source": "a measured one from the Crystallography Open Database", "space_group": "Pm-3m", "cell": {"a": 3.194}, "sites": [["Zr", "1a", 0, 0, 0], ["Co", "1b", 0.5, 0.5, 0.5]]}}, "values": {"formation_energy_eV_per_atom": -0.318, "energy_above_hull_meV_per_atom": 0, "cohesive_energy_eV_per_atom": 5.53, "band_gap_eV": 0.0, "states_at_fermi_level_per_eV_per_atom": 0.52, "unenhanced_sommerfeld_coefficient_mJ_per_K2_per_mol_of_atoms": 1.23, "density_g_per_cm3": 7.54, "volume_Å3_per_atom": 16.53, "magnetic_order": "ferromagnetic", "kind_of_order_is_decided_in_this_method": true, "net_moment_μB_per_formula_unit": 0.99, "dimensions_of_bonding": 3, "is_polar": false, "nearest_neighbours_Å": {"Zr–Co": 2.78}, "neighbours": {"Zr": "8 Co at 2.78 Å and 6 Zr at 3.21 Å", "Co": "8 Zr at 2.78 Å and 6 Co at 3.21 Å"}, "lowest_mixture_of_other_formulas": [{"formula": "ZrCo2", "space_group": "Fd-3m", "share_of_atoms": 0.545, "formation_energy_eV_per_atom": -0.214, "structure_is_from": "the Materials Project"}, {"formula": "Zr7Co3", "space_group": "P6_3mc", "share_of_atoms": 0.455, "formation_energy_eV_per_atom": -0.161, "structure_is_from": "Alexandria"}], "energy_above_that_mixture_meV_per_atom": -128}, "measured": ["Measured at an unlisted temperature: a = 3.194 Å (Vestnik Moskovskogo Universiteta, Khimiya 23, 35, 1968; COD 1524036). The relaxed volume is 1.4% larger.", "The measured enthalpy of formation is −0.371 eV per atom, by direct synthesis calorimetry, taken here to be of the form with space group Pm-3m (Guo and Kleppa, Journal of Alloys and Compounds, 1998).", "A measured enthalpy of formation is usually for about 298 K, and from the elements in their standard states. It includes zero-point motion and the heat that the compound and its elements take up from 0 K, which a calculated formation energy leaves out.", "Measured: density 7.7 g/cm³.", "Measured: formation enthalpy -71.6 kJ/mol (298 K, direct synthesis calorimetry).", "Measured: formation enthalpy -0.371 eV/atom (298 K, direct synthesis calorimetry).", "Measured: volume 16.09 Å³/atom (diffraction).", "Measured: volume 16.29 Å³/atom (diffraction)."], "notes_on_the_results": {"notes": ["Learned potentials relaxed some other structures of this formula and put them higher, and DFT didn't calculate them. The nearest are in space groups Cmcm and Pnma, and are estimated to lie about 60 and 105 meV per atom higher.", "The relaxed crystal is itself among the listed phases, one from the Materials Project, and the Materials Project or the COD lists a sample in its space group."]}, "run_times": {"relaxation_and_ground_state": ["The learned potential PET-OMat, first guess at the structure, which DFT may not use (2 atoms): 5 s on 4 vCPUs (AMD EPYC).", "r²SCAN single point, 9 runs: from 2 s (2 atoms, 2,916 k-points, light settings) to 18 s (8 atoms, 864 k-points, spin-polarised, light settings) on 4 vCPUs (AMD EPYC), summing to 64 s.", "r²SCAN single point (8 atoms, 1,728 k-points, spin-polarised): 36 s on 16 vCPUs (AMD EPYC).", "r²SCAN relaxation, 2 runs (2 atoms, spin-polarised): 23 s (2,916 k-points, 5 steps) and 34 s (6,912 k-points, 4 steps) on 4 vCPUs (AMD EPYC).", "r²SCAN relaxation, 2 runs (spin-polarised): 28 s (4 atoms, 3,150 k-points, 5 steps) and 49 s (8 atoms, 256 k-points, 7 steps) on 16 vCPUs (AMD EPYC).", "r²SCAN single point with band energies (2 atoms, 6,912 k-points, bands at 231 k-points, spin-polarised): 18 s on 4 vCPUs (AMD EPYC).", "Together these used 40 vCPU-minutes."]}}